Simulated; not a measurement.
{"material": "Hf in Ag", "family": "solutes and stacking faults in silver and gold", "design": {"metal": "Ag", "solute": "Hf"}, "subject": "A solute's effect on the intrinsic stacking fault of an fcc metal", "method": "The DFT code: r²SCAN with PAW at 420 eV and Gaussian smearing of 0.2 eV, extrapolated to none. Periodic stacks of six close-packed layers of four atoms, with and without an intrinsic fault, have their atoms relaxed in a fixed cell, on a mesh of 15×15×5 k-points, or 17×17×6 in Cu. A solute's volume comes from the stress in a cube of 108 atoms, which the learned potential PET-OMat relaxes first. It has 6×6×6 k-points, or 3×3×3 where a solute off centre leaves too little symmetry, which moved three solutes' volumes by 0.3 to 0.8 Å³. Solutes from Ti to Co, Nb to Ru and Ta to Os are given a starting spin. If PET-OMat finds that a rattle lowers any stack with the solute, all four start from its rattled minima. Those stacks, and the ones with spin in Ag or Au, have 11×11×4 k-points, or 13×13×5 in Cu.", "check_against_measurements": {"summary": "Six pure metals' faults were compared with the medians of electron microscopy's values (among them Cockayne 1971, Stobbs 1971, Jenkins 1972, Carter 1977, Mills 1989 and Balk 2001), and the ratio between two of them was about 30% off. Five solutes' slopes were 1.6 mJ/m² off for each at.%, against 2.7 for predicting no change: Sn in Ag (Ruff 1967), and in Cu, where ours were all steeper, Al (Carter 1977 and others), Mn (Phil. Mag. A 56, 161, 1987), Zn (Howie 1961) and Ge (J. Phys. Soc. Japan 18 Suppl. II, 118, 1963), the last two being single alloys of 8 to 10 at.% that we set against other studies' pure Cu. A sixth, Mg in Al (Kritzinger 1967), whose measured change is within its own error, was missed by 36. Those slopes took the pure metal as the zero. After tests in thicker stacks the third layer replaced it, and the same five are then 0.95 mJ/m² off, which is no fresh test. Differences between solutes were tested only within Cu, while nothing checks a solute in Au or the added volume.", "properties": {"slope of the stacking-fault energy": {"bar": "missed, with an error of 1.6 mJ/m² on five solutes in Cu and Ag, which is just at the bar and beats the 2.7 of predicting no change, though counting an imprecise measurement in Al would make both about 15, and the slope's zero has since been changed", "least_change_taken_as_resolved": "2.4 mJ/m² per at.%"}}}, "limits": "All is at 0 K. The solute takes the place of a metal atom and lies at random, so it doesn't gather at the fault, and whether it would dissolve or precipitate isn't tested. Each solute has six images of itself two bond lengths away in its layer, with their spins parallel. The third layer is the slope's zero, which leaves out whatever the solute does from afar, as by swelling the lattice. For six solutes in Cu, five of them picked since their third layer lay far from the pure metal's value, stacks of twelve layers gave slopes within 1.0 mJ/m² of these with their own farthest layer as the zero, and within 2.6 with the pure metal as the zero. All four slopes that were checked in Cu were 0.4 to 1.2 mJ/m² too negative, so the sign of a slope smaller than that is unsure. A solute with spin starts from one state in each cell, and no lower one is sought. In the DFT code, another start lowered the unrelaxed stack with the solute beside the fault by 0.04 to 0.06 eV for Ti in Ag, by 0.02 for V in Au, and by under 0.01 for six other pairs. There 0.01 eV is 0.4 mJ/m² in the slope, so the sign of Ti's in Ag is unsure.", "values": [{"property": "volume that one dissolved atom adds", "value": 3.389, "unit": "Å³"}, {"property": "stacking-fault energy of the pure metal", "value": 18.212, "unit": "mJ/m²"}, {"property": "slope of the stacking-fault energy", "value": 1.167, "unit": "mJ/m² per at.%"}], "report": "Ag is fcc here, with a = 4.105 Å and a bulk modulus of 102 GPa.\nIn the grain, Hf (in place of one Ag, 12 neighbours at 2.91 Å and the next at 4.11) changes the volume by +3.39 Å³, or +20% of one Ag atom's. The learned potential PET-OMat relaxed that cell, and r²SCAN's forces on it were too small to ask for a further step.\nAt 0 K, the intrinsic stacking fault of pure Ag costs 18.2 mJ/m². With Hf as a quarter of the first, second or third layer from the fault, it costs 7.7, -3.0 or -4.9. In so thin a stack the solute's images can shift all three alike, so the third is taken as the zero. A random solution has the first two's differences from it on both sides of the fault, so each at.% changes the fault's energy by +1.17 mJ/m².", "cells": [{"cell": "clean grain", "dft_version": "0.2.0", "k_mesh": [6, 6, 6], "energy_eV": -821225.5032094361, "stress_GPa": [[0.0319, -0.0, 0.0], [-0.0, 0.0319, -0.0], [0.0, -0.0, 0.0319]], "total_site_moment_bohr_magnetons": 0.0, "start_made_by": "the ideal lattice", "start_angstrom": {"symbols": ["Ag", "Ag", "Ag", "Ag", "Ag", "Ag", "Ag", "Ag", "Ag", "Ag", "Ag", "Ag", "Ag", "Ag", "Ag", "Ag", "Ag", "Ag", "Ag", "Ag", "Ag", "Ag", "Ag", "Ag", "Ag", "Ag", "Ag", "Ag", "Ag", "Ag", "Ag", "Ag", "Ag", "Ag", "Ag", "Ag", "Ag", "Ag", "Ag", "Ag", "Ag", "Ag", "Ag", "Ag", "Ag", "Ag", "Ag", "Ag", "Ag", "Ag", "Ag", "Ag", "Ag", "Ag", "Ag", "Ag", "Ag", "Ag", "Ag", "Ag", "Ag", "Ag", "Ag", "Ag", "Ag", "Ag", "Ag", "Ag", "Ag", "Ag", "Ag", "Ag", "Ag", "Ag", "Ag", "Ag", "Ag", "Ag", "Ag", "Ag", "Ag", "Ag", "Ag", "Ag", "Ag", "Ag", "Ag", "Ag", "Ag", "Ag", "Ag", "Ag", "Ag", "Ag", "Ag", "Ag", "Ag", "Ag", "Ag", "Ag", "Ag", "Ag", "Ag", "Ag", "Ag", "Ag", "Ag", "Ag"], "cell": [[12.3144, 0.0, 0.0], [0.0, 12.3144, 0.0], [0.0, 0.0, 12.3144]], "positions": [[0.0, 0.0, 0.0], [0.0, 2.0524, 2.0524], [2.0524, 0.0, 2.0524], [2.0524, 2.0524, 0.0], [0.0, 0.0, 4.1048], [0.0, 2.0524, 6.1572], [2.0524, 0.0, 6.1572], [2.0524, 2.0524, 4.1048], [0.0, 0.0, 8.2096], [0.0, 2.0524, 10.262], [2.0524, 0.0, 10.262], [2.0524, 2.0524, 8.2096], [0.0, 4.1048, 0.0], [0.0, 6.1572, 2.0524], [2.0524, 4.1048, 2.0524], [2.0524, 6.1572, 0.0], [0.0, 4.1048, 4.1048], [0.0, 6.1572, 6.1572], [2.0524, 4.1048, 6.1572], [2.0524, 6.1572, 4.1048], [0.0, 4.1048, 8.2096], [0.0, 6.1572, 10.262], [2.0524, 4.1048, 10.262], [2.0524, 6.1572, 8.2096], [0.0, 8.2096, 0.0], [0.0, 10.262, 2.0524], [2.0524, 8.2096, 2.0524], [2.0524, 10.262, 0.0], [0.0, 8.2096, 4.1048], [0.0, 10.262, 6.1572], [2.0524, 8.2096, 6.1572], [2.0524, 10.262, 4.1048], [0.0, 8.2096, 8.2096], [0.0, 10.262, 10.262], [2.0524, 8.2096, 10.262], [2.0524, 10.262, 8.2096], [4.1048, 0.0, 0.0], [4.1048, 2.0524, 2.0524], [6.1572, 0.0, 2.0524], [6.1572, 2.0524, 0.0], [4.1048, 0.0, 4.1048], [4.1048, 2.0524, 6.1572], [6.1572, 0.0, 6.1572], [6.1572, 2.0524, 4.1048], [4.1048, 0.0, 8.2096], [4.1048, 2.0524, 10.262], [6.1572, 0.0, 10.262], [6.1572, 2.0524, 8.2096], [4.1048, 4.1048, 0.0], [4.1048, 6.1572, 2.0524], [6.1572, 4.1048, 2.0524], [6.1572, 6.1572, 0.0], [4.1048, 4.1048, 4.1048], [4.1048, 6.1572, 6.1572], [6.1572, 4.1048, 6.1572], [6.1572, 6.1572, 4.1048], [4.1048, 4.1048, 8.2096], [4.1048, 6.1572, 10.262], [6.1572, 4.1048, 10.262], [6.1572, 6.1572, 8.2096], [4.1048, 8.2096, 0.0], [4.1048, 10.262, 2.0524], [6.1572, 8.2096, 2.0524], [6.1572, 10.262, 0.0], [4.1048, 8.2096, 4.1048], [4.1048, 10.262, 6.1572], [6.1572, 8.2096, 6.1572], [6.1572, 10.262, 4.1048], [4.1048, 8.2096, 8.2096], [4.1048, 10.262, 10.262], [6.1572, 8.2096, 10.262], [6.1572, 10.262, 8.2096], [8.2096, 0.0, 0.0], [8.2096, 2.0524, 2.0524], [10.262, 0.0, 2.0524], [10.262, 2.0524, 0.0], [8.2096, 0.0, 4.1048], [8.2096, 2.0524, 6.1572], [10.262, 0.0, 6.1572], [10.262, 2.0524, 4.1048], [8.2096, 0.0, 8.2096], [8.2096, 2.0524, 10.262], [10.262, 0.0, 10.262], [10.262, 2.0524, 8.2096], [8.2096, 4.1048, 0.0], [8.2096, 6.1572, 2.0524], [10.262, 4.1048, 2.0524], [10.262, 6.1572, 0.0], [8.2096, 4.1048, 4.1048], [8.2096, 6.1572, 6.1572], [10.262, 4.1048, 6.1572], [10.262, 6.1572, 4.1048], [8.2096, 4.1048, 8.2096], [8.2096, 6.1572, 10.262], [10.262, 4.1048, 10.262], [10.262, 6.1572, 8.2096], [8.2096, 8.2096, 0.0], [8.2096, 10.262, 2.0524], [10.262, 8.2096, 2.0524], [10.262, 10.262, 0.0], [8.2096, 8.2096, 4.1048], [8.2096, 10.262, 6.1572], [10.262, 8.2096, 6.1572], [10.262, 10.262, 4.1048], [8.2096, 8.2096, 8.2096], [8.2096, 10.262, 10.262], [10.262, 8.2096, 10.262], [10.262, 10.262, 8.2096]]}, "relaxed_by_dft_angstrom": {"symbols": ["Ag", "Ag", "Ag", "Ag", "Ag", "Ag", "Ag", "Ag", "Ag", "Ag", "Ag", "Ag", "Ag", "Ag", "Ag", "Ag", "Ag", "Ag", "Ag", "Ag", "Ag", "Ag", "Ag", "Ag", "Ag", "Ag", "Ag", "Ag", "Ag", "Ag", "Ag", "Ag", "Ag", "Ag", "Ag", "Ag", "Ag", "Ag", "Ag", "Ag", "Ag", "Ag", "Ag", "Ag", "Ag", "Ag", "Ag", "Ag", "Ag", "Ag", "Ag", "Ag", "Ag", "Ag", "Ag", "Ag", "Ag", "Ag", "Ag", "Ag", "Ag", "Ag", "Ag", "Ag", "Ag", "Ag", "Ag", "Ag", "Ag", "Ag", "Ag", "Ag", "Ag", "Ag", "Ag", "Ag", "Ag", "Ag", "Ag", "Ag", "Ag", "Ag", "Ag", "Ag", "Ag", "Ag", "Ag", "Ag", "Ag", "Ag", "Ag", "Ag", "Ag", "Ag", "Ag", "Ag", "Ag", "Ag", "Ag", "Ag", "Ag", "Ag", "Ag", "Ag", "Ag", "Ag", "Ag", "Ag"], "cell": [[12.3144, 0.0, 0.0], [0.0, 12.3144, 0.0], [0.0, 0.0, 12.3144]], "positions": [[0.0, 0.0, 0.0], [0.0, 2.0524, 2.0524], [2.0524, 0.0, 2.0524], [2.0524, 2.0524, 0.0], [0.0, 0.0, 4.1048], [0.0, 2.0524, 6.1572], [2.0524, 0.0, 6.1572], [2.0524, 2.0524, 4.1048], [0.0, 0.0, 8.2096], [0.0, 2.0524, 10.262], [2.0524, 0.0, 10.262], [2.0524, 2.0524, 8.2096], [0.0, 4.1048, 0.0], [0.0, 6.1572, 2.0524], [2.0524, 4.1048, 2.0524], [2.0524, 6.1572, 0.0], [0.0, 4.1048, 4.1048], [0.0, 6.1572, 6.1572], [2.0524, 4.1048, 6.1572], [2.0524, 6.1572, 4.1048], [0.0, 4.1048, 8.2096], [0.0, 6.1572, 10.262], [2.0524, 4.1048, 10.262], [2.0524, 6.1572, 8.2096], [0.0, 8.2096, 0.0], [0.0, 10.262, 2.0524], [2.0524, 8.2096, 2.0524], [2.0524, 10.262, 0.0], [0.0, 8.2096, 4.1048], [0.0, 10.262, 6.1572], [2.0524, 8.2096, 6.1572], [2.0524, 10.262, 4.1048], [0.0, 8.2096, 8.2096], [0.0, 10.262, 10.262], [2.0524, 8.2096, 10.262], [2.0524, 10.262, 8.2096], [4.1048, 0.0, 0.0], [4.1048, 2.0524, 2.0524], [6.1572, 0.0, 2.0524], [6.1572, 2.0524, 0.0], [4.1048, 0.0, 4.1048], [4.1048, 2.0524, 6.1572], [6.1572, 0.0, 6.1572], [6.1572, 2.0524, 4.1048], [4.1048, 0.0, 8.2096], [4.1048, 2.0524, 10.262], [6.1572, 0.0, 10.262], [6.1572, 2.0524, 8.2096], [4.1048, 4.1048, 0.0], [4.1048, 6.1572, 2.0524], [6.1572, 4.1048, 2.0524], [6.1572, 6.1572, 0.0], [4.1048, 4.1048, 4.1048], [4.1048, 6.1572, 6.1572], [6.1572, 4.1048, 6.1572], [6.1572, 6.1572, 4.1048], [4.1048, 4.1048, 8.2096], [4.1048, 6.1572, 10.262], [6.1572, 4.1048, 10.262], [6.1572, 6.1572, 8.2096], [4.1048, 8.2096, 0.0], [4.1048, 10.262, 2.0524], [6.1572, 8.2096, 2.0524], [6.1572, 10.262, 0.0], [4.1048, 8.2096, 4.1048], [4.1048, 10.262, 6.1572], [6.1572, 8.2096, 6.1572], [6.1572, 10.262, 4.1048], [4.1048, 8.2096, 8.2096], [4.1048, 10.262, 10.262], [6.1572, 8.2096, 10.262], [6.1572, 10.262, 8.2096], [8.2096, 0.0, 0.0], [8.2096, 2.0524, 2.0524], [10.262, 0.0, 2.0524], [10.262, 2.0524, 0.0], [8.2096, 0.0, 4.1048], [8.2096, 2.0524, 6.1572], [10.262, 0.0, 6.1572], [10.262, 2.0524, 4.1048], [8.2096, 0.0, 8.2096], [8.2096, 2.0524, 10.262], [10.262, 0.0, 10.262], [10.262, 2.0524, 8.2096], [8.2096, 4.1048, 0.0], [8.2096, 6.1572, 2.0524], [10.262, 4.1048, 2.0524], [10.262, 6.1572, 0.0], [8.2096, 4.1048, 4.1048], [8.2096, 6.1572, 6.1572], [10.262, 4.1048, 6.1572], [10.262, 6.1572, 4.1048], [8.2096, 4.1048, 8.2096], [8.2096, 6.1572, 10.262], [10.262, 4.1048, 10.262], [10.262, 6.1572, 8.2096], [8.2096, 8.2096, 0.0], [8.2096, 10.262, 2.0524], [10.262, 8.2096, 2.0524], [10.262, 10.262, 0.0], [8.2096, 8.2096, 4.1048], [8.2096, 10.262, 6.1572], [10.262, 8.2096, 6.1572], [10.262, 10.262, 4.1048], [8.2096, 8.2096, 8.2096], [8.2096, 10.262, 10.262], [10.262, 8.2096, 10.262], [10.262, 10.262, 8.2096]]}}, {"cell": "grain with one Hf", "site": "in place of one Ag, 12 neighbours at 2.91 Å and the next at 4.11", "energy_from_the_grain_eV": 0.0, "k_mesh": [6, 6, 6], "energy_eV": -829354.0137894573, "stress_GPa": [[-0.1536, -0.0, -0.0], [-0.0, -0.1536, 0.0], [-0.0, 0.0, -0.1536]], "total_site_moment_bohr_magnetons": 0.0, "start_made_by": "relaxation in the learned potential PET-OMat", "start_angstrom": {"symbols": ["Hf", "Ag", "Ag", "Ag", "Ag", "Ag", "Ag", "Ag", "Ag", "Ag", "Ag", "Ag", "Ag", "Ag", "Ag", "Ag", "Ag", "Ag", "Ag", "Ag", "Ag", "Ag", "Ag", "Ag", "Ag", "Ag", "Ag", "Ag", "Ag", "Ag", "Ag", "Ag", "Ag", "Ag", "Ag", "Ag", "Ag", "Ag", "Ag", "Ag", "Ag", "Ag", "Ag", "Ag", "Ag", "Ag", "Ag", "Ag", "Ag", "Ag", "Ag", "Ag", "Ag", "Ag", "Ag", "Ag", "Ag", "Ag", "Ag", "Ag", "Ag", "Ag", "Ag", "Ag", "Ag", "Ag", "Ag", "Ag", "Ag", "Ag", "Ag", "Ag", "Ag", "Ag", "Ag", "Ag", "Ag", "Ag", "Ag", "Ag", "Ag", "Ag", "Ag", "Ag", "Ag", "Ag", "Ag", "Ag", "Ag", "Ag", "Ag", "Ag", "Ag", "Ag", "Ag", "Ag", "Ag", "Ag", "Ag", "Ag", "Ag", "Ag", "Ag", "Ag", "Ag", "Ag", "Ag", "Ag"], "cell": [[12.3144, 0.0, 0.0], [0.0, 12.3144, 0.0], [0.0, 0.0, 12.3144]], "positions": [[0.001141, 0.002503, 0.005775], [0.001141, 2.059519, 2.062791], [2.058157, 0.002503, 2.062791], [2.058157, 2.059519, 0.005775], [0.001141, 0.002503, 4.11192], [0.001141, 2.053198, 6.162975], [2.051836, 0.002503, 6.162975], [2.05549, 2.056852, 4.113965], [0.001141, 0.002503, 8.21403], [0.001141, 2.059519, 10.263159], [2.058157, 0.002503, 10.263159], [2.05549, 2.056852, 8.211986], [0.001141, 4.108648, 0.005775], [0.001141, 6.159703, 2.05647], [2.05549, 4.110693, 2.060124], [2.051836, 6.159703, 0.005775], [0.001141, 4.115194, 4.118466], [0.001141, 6.159703, 6.162975], [2.054714, 4.10703, 6.162975], [2.054714, 6.159703, 4.110302], [0.001141, 4.115194, 8.207484], [0.001141, 6.159703, 10.269481], [2.05549, 4.110693, 10.265826], [2.054714, 6.159703, 8.215648], [0.001141, 8.210758, 0.005775], [0.001141, 10.259888, 2.062791], [2.05549, 8.208714, 2.060124], [2.058157, 10.259888, 0.005775], [0.001141, 8.204212, 4.118466], [0.001141, 10.266209, 6.162975], [2.054714, 8.212377, 6.162975], [2.05549, 10.262554, 4.113965], [0.001141, 8.204212, 8.207484], [0.001141, 10.259888, 10.263159], [2.05549, 8.208714, 10.265826], [2.05549, 10.262554, 8.211986], [4.107286, 0.002503, 0.005775], [4.109331, 2.056852, 2.060124], [6.158341, 0.002503, 2.05647], [6.158341, 2.053198, 0.005775], [4.113832, 0.002503, 4.118466], [4.105668, 2.056076, 6.162975], [6.158341, 0.002503, 6.162975], [6.158341, 2.056076, 4.110302], [4.113832, 0.002503, 8.207484], [4.109331, 2.056852, 10.265826], [6.158341, 0.002503, 10.269481], [6.158341, 2.056076, 8.215648], [4.113832, 4.115194, 0.005775], [4.105668, 6.159703, 2.059348], [6.158341, 4.10703, 2.059348], [6.158341, 6.159703, 0.005775], [4.106201, 4.107563, 4.110835], [4.105834, 6.159703, 6.162975], [6.158341, 4.107196, 6.162975], [6.158341, 6.159703, 4.110468], [4.106201, 4.107563, 8.215115], [4.105668, 6.159703, 10.266602], [6.158341, 4.10703, 10.266602], [6.158341, 6.159703, 8.215482], [4.113832, 8.204212, 0.005775], [4.109331, 10.262554, 2.060124], [6.158341, 8.212377, 2.059348], [6.158341, 10.266209, 0.005775], [4.106201, 8.211843, 4.110835], [4.105668, 10.26333, 6.162975], [6.158341, 8.21221, 6.162975], [6.158341, 10.26333, 4.110302], [4.106201, 8.211843, 8.215115], [4.109331, 10.262554, 10.265826], [6.158341, 8.212377, 10.266602], [6.158341, 10.26333, 8.215648], [8.209397, 0.002503, 0.005775], [8.207352, 2.056852, 2.060124], [10.258526, 0.002503, 2.062791], [10.258526, 2.059519, 0.005775], [8.202851, 0.002503, 4.118466], [8.211015, 2.056076, 6.162975], [10.264847, 0.002503, 6.162975], [10.261193, 2.056852, 4.113965], [8.202851, 0.002503, 8.207484], [8.207352, 2.056852, 10.265826], [10.258526, 0.002503, 10.263159], [10.261193, 2.056852, 8.211986], [8.202851, 4.115194, 0.005775], [8.211015, 6.159703, 2.059348], [10.261193, 4.110693, 2.060124], [10.264847, 6.159703, 0.005775], [8.210482, 4.107563, 4.110835], [8.210849, 6.159703, 6.162975], [10.261968, 4.10703, 6.162975], [10.261968, 6.159703, 4.110302], [8.210482, 4.107563, 8.215115], [8.211015, 6.159703, 10.266602], [10.261193, 4.110693, 10.265826], [10.261968, 6.159703, 8.215648], [8.202851, 8.204212, 0.005775], [8.207352, 10.262554, 2.060124], [10.261193, 8.208714, 2.060124], [10.258526, 10.259888, 0.005775], [8.210482, 8.211843, 4.110835], [8.211015, 10.26333, 6.162975], [10.261968, 8.212377, 6.162975], [10.261193, 10.262554, 4.113965], [8.210482, 8.211843, 8.215115], [8.207352, 10.262554, 10.265826], [10.261193, 8.208714, 10.265826], [10.261193, 10.262554, 8.211986]]}, "relaxed_by_dft_angstrom": {"symbols": ["Hf", "Ag", "Ag", "Ag", "Ag", "Ag", "Ag", "Ag", "Ag", "Ag", "Ag", "Ag", "Ag", "Ag", "Ag", "Ag", "Ag", "Ag", "Ag", "Ag", "Ag", "Ag", "Ag", "Ag", "Ag", "Ag", "Ag", "Ag", "Ag", "Ag", "Ag", "Ag", "Ag", "Ag", "Ag", "Ag", "Ag", "Ag", "Ag", "Ag", "Ag", "Ag", "Ag", "Ag", "Ag", "Ag", "Ag", "Ag", "Ag", "Ag", "Ag", "Ag", "Ag", "Ag", "Ag", "Ag", "Ag", "Ag", "Ag", "Ag", "Ag", "Ag", "Ag", "Ag", "Ag", "Ag", "Ag", "Ag", "Ag", "Ag", "Ag", "Ag", "Ag", "Ag", "Ag", "Ag", "Ag", "Ag", "Ag", "Ag", "Ag", "Ag", "Ag", "Ag", "Ag", "Ag", "Ag", "Ag", "Ag", "Ag", "Ag", "Ag", "Ag", "Ag", "Ag", "Ag", "Ag", "Ag", "Ag", "Ag", "Ag", "Ag", "Ag", "Ag", "Ag", "Ag", "Ag", "Ag"], "cell": [[12.3144, 0.0, 0.0], [0.0, 12.3144, 0.0], [0.0, 0.0, 12.3144]], "positions": [[0.001141, 0.002503, 0.005775], [0.001141, 2.059519, 2.062791], [2.058157, 0.002503, 2.062791], [2.058157, 2.059519, 0.005775], [0.001141, 0.002503, 4.11192], [0.001141, 2.053198, 6.162975], [2.051836, 0.002503, 6.162975], [2.05549, 2.056852, 4.113965], [0.001141, 0.002503, 8.21403], [0.001141, 2.059519, 10.263159], [2.058157, 0.002503, 10.263159], [2.05549, 2.056852, 8.211986], [0.001141, 4.108648, 0.005775], [0.001141, 6.159703, 2.05647], [2.05549, 4.110693, 2.060124], [2.051836, 6.159703, 0.005775], [0.001141, 4.115194, 4.118466], [0.001141, 6.159703, 6.162975], [2.054714, 4.10703, 6.162975], [2.054714, 6.159703, 4.110302], [0.001141, 4.115194, 8.207484], [0.001141, 6.159703, 10.269481], [2.05549, 4.110693, 10.265826], [2.054714, 6.159703, 8.215648], [0.001141, 8.210758, 0.005775], [0.001141, 10.259887, 2.062791], [2.05549, 8.208714, 2.060124], [2.058157, 10.259887, 0.005775], [0.001141, 8.204212, 4.118466], [0.001141, 10.266209, 6.162975], [2.054714, 8.212376, 6.162975], [2.05549, 10.262554, 4.113965], [0.001141, 8.204212, 8.207484], [0.001141, 10.259887, 10.263159], [2.05549, 8.208714, 10.265826], [2.05549, 10.262554, 8.211986], [4.107286, 0.002503, 0.005775], [4.109331, 2.056852, 2.060124], [6.158341, 0.002503, 2.05647], [6.158341, 2.053198, 0.005775], [4.113832, 0.002503, 4.118466], [4.105668, 2.056076, 6.162975], [6.158341, 0.002503, 6.162975], [6.158341, 2.056076, 4.110302], [4.113832, 0.002503, 8.207484], [4.109331, 2.056852, 10.265826], [6.158341, 0.002503, 10.269481], [6.158341, 2.056076, 8.215648], [4.113832, 4.115194, 0.005775], [4.105668, 6.159703, 2.059348], [6.158341, 4.10703, 2.059348], [6.158341, 6.159703, 0.005775], [4.106201, 4.107563, 4.110835], [4.105834, 6.159703, 6.162975], [6.158341, 4.107196, 6.162975], [6.158341, 6.159703, 4.110468], [4.106201, 4.107563, 8.215115], [4.105668, 6.159703, 10.266602], [6.158341, 4.10703, 10.266602], [6.158341, 6.159703, 8.215482], [4.113832, 8.204212, 0.005775], [4.109331, 10.262554, 2.060124], [6.158341, 8.212376, 2.059348], [6.158341, 10.266209, 0.005775], [4.106201, 8.211843, 4.110835], [4.105668, 10.26333, 6.162975], [6.158341, 8.21221, 6.162975], [6.158341, 10.26333, 4.110302], [4.106201, 8.211843, 8.215115], [4.109331, 10.262554, 10.265826], [6.158341, 8.212376, 10.266602], [6.158341, 10.26333, 8.215648], [8.209396, 0.002503, 0.005775], [8.207352, 2.056852, 2.060124], [10.258526, 0.002503, 2.062791], [10.258526, 2.059519, 0.005775], [8.20285, 0.002503, 4.118466], [8.211015, 2.056076, 6.162975], [10.264847, 0.002503, 6.162975], [10.261192, 2.056852, 4.113965], [8.20285, 0.002503, 8.207484], [8.207352, 2.056852, 10.265826], [10.258526, 0.002503, 10.263159], [10.261192, 2.056852, 8.211986], [8.20285, 4.115194, 0.005775], [8.211015, 6.159703, 2.059348], [10.261192, 4.110693, 2.060124], [10.264847, 6.159703, 0.005775], [8.210481, 4.107563, 4.110835], [8.210848, 6.159703, 6.162975], [10.261968, 4.10703, 6.162975], [10.261968, 6.159703, 4.110302], [8.210481, 4.107563, 8.215115], [8.211015, 6.159703, 10.266602], [10.261192, 4.110693, 10.265826], [10.261968, 6.159703, 8.215648], [8.20285, 8.204212, 0.005775], [8.207352, 10.262554, 2.060124], [10.261192, 8.208714, 2.060124], [10.258526, 10.259887, 0.005775], [8.210481, 8.211843, 4.110835], [8.211015, 10.26333, 6.162975], [10.261968, 8.212376, 6.162975], [10.261192, 10.262554, 4.113965], [8.210481, 8.211843, 8.215115], [8.207352, 10.262554, 10.265826], [10.261192, 8.208714, 10.265826], [10.261192, 10.262554, 8.211986]]}}, {"cell": "close-packed stack, pure, with no fault", "dft_version": "0.2.0", "k_mesh": [15, 15, 5], "energy_eV": -182494.56517566176, "stress_GPa": [[0.1023, 0.0, 0.0], [0.0, 0.1023, 0.0], [0.0, 0.0, -0.0302]], "total_site_moment_bohr_magnetons": 0.0, "start_made_by": "the ideal lattice", "start_angstrom": {"symbols": ["Ag", "Ag", "Ag", "Ag", "Ag", "Ag", "Ag", "Ag", "Ag", "Ag", "Ag", "Ag", "Ag", "Ag", "Ag", "Ag", "Ag", "Ag", "Ag", "Ag", "Ag", "Ag", "Ag", "Ag"], "cell": [[5.805347, -0.0, 0.0], [2.902673, 5.027578, 0.0], [0.0, 0.0, 14.220137]], "positions": [[0.0, 0.0, 0.0], [1.451337, 2.513789, 0.0], [2.902673, -0.0, 0.0], [4.35401, 2.513789, 0.0], [1.451337, 0.83793, 2.370023], [2.902673, 3.351718, 2.370023], [4.35401, 0.83793, 2.370023], [5.805347, 3.351718, 2.370023], [2.902673, 1.675859, 4.740046], [4.35401, 4.189648, 4.740046], [5.805347, 1.675859, 4.740046], [7.256683, 4.189648, 4.740046], [4.35401, 2.513789, 7.110069], [2.902673, 0.0, 7.110069], [1.451337, 2.513789, 7.110069], [-0.0, 0.0, 7.110069], [5.805347, 3.351718, 9.480091], [4.35401, 0.83793, 9.480091], [2.902673, 3.351718, 9.480091], [1.451337, 0.83793, 9.480091], [7.256683, 4.189648, 11.850114], [5.805347, 1.675859, 11.850114], [4.35401, 4.189648, 11.850114], [2.902673, 1.675859, 11.850114]]}, "relaxed_by_dft_angstrom": {"symbols": ["Ag", "Ag", "Ag", "Ag", "Ag", "Ag", "Ag", "Ag", "Ag", "Ag", "Ag", "Ag", "Ag", "Ag", "Ag", "Ag", "Ag", "Ag", "Ag", "Ag", "Ag", "Ag", "Ag", "Ag"], "cell": [[5.805347, 0.0, 0.0], [2.902673, 5.027578, 0.0], [0.0, 0.0, 14.220137]], "positions": [[-0.0, -0.0, 0.0], [1.451336, 2.513789, 0.0], [2.902674, -0.0, 0.0], [4.35401, 2.513789, 0.0], [1.451337, 0.837929, 2.370023], [2.902673, 3.351718, 2.370023], [4.35401, 0.837929, 2.370023], [5.805347, 3.351718, 2.370023], [2.902673, 1.675859, 4.740046], [4.35401, 4.189648, 4.740046], [5.805347, 1.675859, 4.740046], [7.256683, 4.189648, 4.740046], [4.35401, 2.513789, 7.110069], [2.902674, -0.0, 7.110069], [1.451336, 2.513789, 7.110069], [-0.0, -0.0, 7.110069], [5.805347, 3.351718, 9.480091], [4.35401, 0.837929, 9.480091], [2.902673, 3.351718, 9.480091], [1.451337, 0.837929, 9.480091], [7.256683, 4.189648, 11.850114], [5.805347, 1.675859, 11.850114], [4.35401, 4.189648, 11.850114], [2.902673, 1.675859, 11.850114]]}}, {"cell": "close-packed stack, pure, with a fault", "dft_version": "0.2.0", "k_mesh": [15, 15, 5], "energy_eV": -182494.53199913597, "stress_GPa": [[0.1084, -0.0008, 0.0215], [-0.0008, 0.1075, -0.0124], [0.0215, -0.0124, -0.2204]], "total_site_moment_bohr_magnetons": 0.0, "start_made_by": "the ideal lattice", "start_angstrom": {"symbols": ["Ag", "Ag", "Ag", "Ag", "Ag", "Ag", "Ag", "Ag", "Ag", "Ag", "Ag", "Ag", "Ag", "Ag", "Ag", "Ag", "Ag", "Ag", "Ag", "Ag", "Ag", "Ag", "Ag", "Ag"], "cell": [[5.805347, -0.0, 0.0], [2.902673, 5.027578, 0.0], [-1.451337, 0.83793, 14.220137]], "positions": [[0.0, 0.0, 0.0], [1.451337, 2.513789, 0.0], [2.902673, -0.0, 0.0], [4.35401, 2.513789, 0.0], [1.451337, 0.83793, 2.370023], [2.902673, 3.351718, 2.370023], [4.35401, 0.83793, 2.370023], [5.805347, 3.351718, 2.370023], [2.902673, 1.675859, 4.740046], [4.35401, 4.189648, 4.740046], [5.805347, 1.675859, 4.740046], [7.256683, 4.189648, 4.740046], [4.35401, 2.513789, 7.110069], [5.805347, 5.027578, 7.110069], [1.451337, 2.513789, 7.110069], [2.902673, 5.027578, 7.110069], [5.805347, 3.351718, 9.480091], [4.35401, 0.83793, 9.480091], [2.902673, 3.351718, 9.480091], [1.451337, 0.83793, 9.480091], [1.451337, 4.189648, 11.850114], [0.0, 1.675859, 11.850114], [4.35401, 4.189648, 11.850114], [2.902673, 1.675859, 11.850114]]}, "relaxed_by_dft_angstrom": {"symbols": ["Ag", "Ag", "Ag", "Ag", "Ag", "Ag", "Ag", "Ag", "Ag", "Ag", "Ag", "Ag", "Ag", "Ag", "Ag", "Ag", "Ag", "Ag", "Ag", "Ag", "Ag", "Ag", "Ag", "Ag"], "cell": [[5.805347, 0.0, 0.0], [2.902673, 5.027578, 0.0], [-1.451337, 0.83793, 14.220137]], "positions": [[-0.00011, 6.3e-05, 0.003446], [1.451227, 2.513852, 0.003446], [2.902564, 6.3e-05, 0.003446], [4.3539, 2.513852, 0.003446], [1.451288, 0.837958, 2.375123], [2.902624, 3.351747, 2.375123], [4.353961, 0.837958, 2.375123], [5.805298, 3.351747, 2.375123], [2.902654, 1.67587, 4.741737], [4.353991, 4.189659, 4.741737], [5.805328, 1.67587, 4.741737], [7.256664, 4.189659, 4.741737], [4.354029, 2.513778, 7.108378], [5.805366, 5.027567, 7.108378], [1.451356, 2.513778, 7.108378], [2.902692, 5.027567, 7.108378], [5.805396, 3.35169, 9.474992], [4.354059, 0.837901, 9.474992], [2.902722, 3.35169, 9.474992], [1.451386, 0.837901, 9.474992], [1.451446, 4.189585, 11.846668], [0.00011, 1.675796, 11.846668], [4.35412, 4.189585, 11.846668], [2.902783, 1.675796, 11.846668]]}}, {"cell": "close-packed stack, one Hf, with no fault", "k_mesh": [15, 15, 5], "energy_eV": -190622.6753188875, "stress_GPa": [[-0.1452, 0.0, -0.0], [0.0, -0.1452, 0.0], [-0.0, 0.0, -0.1216]], "total_site_moment_bohr_magnetons": 0.0, "start_made_by": "the ideal lattice", "start_angstrom": {"symbols": ["Hf", "Ag", "Ag", "Ag", "Ag", "Ag", "Ag", "Ag", "Ag", "Ag", "Ag", "Ag", "Ag", "Ag", "Ag", "Ag", "Ag", "Ag", "Ag", "Ag", "Ag", "Ag", "Ag", "Ag"], "cell": [[5.820903, 0.0, 0.0], [2.910452, 5.04105, 0.0], [0.0, 0.0, 14.258242]], "positions": [[0.0, 0.0, 0.0], [1.455226, 2.520525, 0.0], [2.910452, 0.0, 0.0], [4.365677, 2.520525, 0.0], [1.455226, 0.840175, 2.376374], [2.910452, 3.3607, 2.376374], [4.365677, 0.840175, 2.376374], [5.820903, 3.3607, 2.376374], [2.910452, 1.68035, 4.752747], [4.365677, 4.200875, 4.752747], [5.820903, 1.68035, 4.752747], [7.276129, 4.200875, 4.752747], [4.365677, 2.520525, 7.129121], [2.910452, 0.0, 7.129121], [1.455226, 2.520525, 7.129121], [-0.0, 0.0, 7.129121], [5.820903, 3.3607, 9.505495], [4.365677, 0.840175, 9.505495], [2.910452, 3.3607, 9.505495], [1.455226, 0.840175, 9.505495], [7.276129, 4.200875, 11.881869], [5.820903, 1.68035, 11.881869], [4.365677, 4.200875, 11.881869], [2.910452, 1.68035, 11.881869]]}, "relaxed_by_dft_angstrom": {"symbols": ["Hf", "Ag", "Ag", "Ag", "Ag", "Ag", "Ag", "Ag", "Ag", "Ag", "Ag", "Ag", "Ag", "Ag", "Ag", "Ag", "Ag", "Ag", "Ag", "Ag", "Ag", "Ag", "Ag", "Ag"], "cell": [[5.820903, 0.0, 0.0], [2.910452, 5.04105, 0.0], [0.0, 0.0, 14.258242]], "positions": [[-0.0, -0.0, 0.0], [1.455226, 2.520525, 0.0], [2.910451, -0.0, 0.0], [4.365677, 2.520525, 0.0], [1.455972, 0.840606, 2.395606], [2.910452, 3.359838, 2.395606], [4.364931, 0.840606, 2.395606], [5.820903, 3.3607, 2.370999], [2.910452, 1.68035, 4.780156], [4.369506, 4.198665, 4.757649], [5.820903, 1.684771, 4.757649], [7.272301, 4.198665, 4.757649], [4.365677, 2.520525, 7.129121], [2.910451, -0.0, 7.129121], [1.455226, 2.520525, 7.129121], [-0.0, -0.0, 7.129121], [5.820903, 3.3607, 9.478087], [4.361849, 0.842385, 9.500593], [2.910452, 3.356279, 9.500593], [1.459054, 0.842385, 9.500593], [7.275382, 4.200444, 11.862636], [5.820903, 1.681212, 11.862636], [4.366424, 4.200444, 11.862636], [2.910452, 1.68035, 11.887244]]}}, {"cell": "close-packed stack, one Hf in layer 1 from a fault", "k_mesh": [15, 15, 5], "energy_eV": -190622.66128678276, "stress_GPa": [[-0.157, -0.0081, -0.0184], [-0.0081, -0.1663, 0.0106], [-0.0184, 0.0106, -0.1546]], "total_site_moment_bohr_magnetons": 0.0, "start_made_by": "the ideal lattice", "start_angstrom": {"symbols": ["Hf", "Ag", "Ag", "Ag", "Ag", "Ag", "Ag", "Ag", "Ag", "Ag", "Ag", "Ag", "Ag", "Ag", "Ag", "Ag", "Ag", "Ag", "Ag", "Ag", "Ag", "Ag", "Ag", "Ag"], "cell": [[5.820903, 0.0, 0.0], [2.910452, 5.04105, 0.0], [-1.455226, 0.840175, 14.258242]], "positions": [[0.0, 0.0, 0.0], [1.455226, 2.520525, 0.0], [2.910452, 0.0, 0.0], [4.365677, 2.520525, 0.0], [1.455226, 0.840175, 2.376374], [2.910452, 3.3607, 2.376374], [4.365677, 0.840175, 2.376374], [5.820903, 3.3607, 2.376374], [2.910452, 1.68035, 4.752747], [4.365677, 4.200875, 4.752747], [5.820903, 1.68035, 4.752747], [7.276129, 4.200875, 4.752747], [4.365677, 2.520525, 7.129121], [5.820903, 5.04105, 7.129121], [1.455226, 2.520525, 7.129121], [2.910452, 5.04105, 7.129121], [5.820903, 3.3607, 9.505495], [4.365677, 0.840175, 9.505495], [2.910452, 3.3607, 9.505495], [1.455226, 0.840175, 9.505495], [1.455226, 4.200875, 11.881869], [0.0, 1.68035, 11.881869], [4.365677, 4.200875, 11.881869], [2.910452, 1.68035, 11.881869]]}, "relaxed_by_dft_angstrom": {"symbols": ["Hf", "Ag", "Ag", "Ag", "Ag", "Ag", "Ag", "Ag", "Ag", "Ag", "Ag", "Ag", "Ag", "Ag", "Ag", "Ag", "Ag", "Ag", "Ag", "Ag", "Ag", "Ag", "Ag", "Ag"], "cell": [[5.820903, 0.0, 0.0], [2.910452, 5.04105, 0.0], [-1.455226, 0.840175, 14.258242]], "positions": [[-0.004066, 0.002347, -0.004587], [1.462142, 2.516532, -0.003732], [2.907692, 0.008041, 0.008809], [4.357334, 2.518894, 0.008809], [1.45903, 0.839144, 2.399996], [2.913247, 3.357921, 2.399996], [4.370427, 0.837433, 2.407177], [5.824098, 3.358855, 2.365584], [2.910645, 1.680239, 4.784051], [4.371127, 4.197729, 4.762645], [5.825106, 1.684826, 4.755887], [7.274354, 4.194997, 4.755887], [4.369655, 2.519598, 7.128897], [5.823695, 5.038069, 7.128897], [1.451915, 2.522437, 7.127103], [2.907418, 5.042802, 7.127198], [5.8186, 3.36203, 9.492077], [4.36266, 0.841917, 9.50264], [2.910923, 3.360057, 9.485319], [1.456018, 0.840088, 9.485319], [1.455118, 4.202267, 11.85645], [-0.00126, 1.679748, 11.85645], [4.364781, 4.201393, 11.887468], [2.901986, 1.685237, 11.864085]]}}, {"cell": "close-packed stack, one Hf in layer 2 from a fault", "k_mesh": [15, 15, 5], "energy_eV": -190622.68074048372, "stress_GPa": [[-0.2494, 0.0219, 0.0111], [0.0219, -0.2241, -0.0064], [0.0111, -0.0064, 0.0063]], "total_site_moment_bohr_magnetons": 0.0, "start_made_by": "the ideal lattice", "start_angstrom": {"symbols": ["Ag", "Ag", "Ag", "Ag", "Hf", "Ag", "Ag", "Ag", "Ag", "Ag", "Ag", "Ag", "Ag", "Ag", "Ag", "Ag", "Ag", "Ag", "Ag", "Ag", "Ag", "Ag", "Ag", "Ag"], "cell": [[5.820903, 0.0, 0.0], [2.910452, 5.04105, 0.0], [-1.455226, 0.840175, 14.258242]], "positions": [[0.0, 0.0, 0.0], [1.455226, 2.520525, 0.0], [2.910452, 0.0, 0.0], [4.365677, 2.520525, 0.0], [1.455226, 0.840175, 2.376374], [2.910452, 3.3607, 2.376374], [4.365677, 0.840175, 2.376374], [5.820903, 3.3607, 2.376374], [2.910452, 1.68035, 4.752747], [4.365677, 4.200875, 4.752747], [5.820903, 1.68035, 4.752747], [7.276129, 4.200875, 4.752747], [4.365677, 2.520525, 7.129121], [5.820903, 5.04105, 7.129121], [1.455226, 2.520525, 7.129121], [2.910452, 5.04105, 7.129121], [5.820903, 3.3607, 9.505495], [4.365677, 0.840175, 9.505495], [2.910452, 3.3607, 9.505495], [1.455226, 0.840175, 9.505495], [1.455226, 4.200875, 11.881869], [0.0, 1.68035, 11.881869], [4.365677, 4.200875, 11.881869], [2.910452, 1.68035, 11.881869]]}, "relaxed_by_dft_angstrom": {"symbols": ["Ag", "Ag", "Ag", "Ag", "Hf", "Ag", "Ag", "Ag", "Ag", "Ag", "Ag", "Ag", "Ag", "Ag", "Ag", "Ag", "Ag", "Ag", "Ag", "Ag", "Ag", "Ag", "Ag", "Ag"], "cell": [[5.820903, 0.0, 0.0], [2.910452, 5.04105, 0.0], [-1.455226, 0.840175, 14.258242]], "positions": [[-0.008674, 0.001419, -0.010426], [1.44966, 2.527327, -0.010426], [2.905859, 0.002652, -0.017033], [4.363952, 2.521521, 0.001228], [1.454682, 0.840489, 2.375057], [2.909947, 3.360991, 2.382087], [4.364883, 0.840924, 2.382103], [5.819858, 3.361013, 2.382103], [2.917174, 1.677181, 4.770298], [4.371783, 4.196638, 4.770298], [5.826382, 1.677187, 4.774229], [7.276646, 4.200577, 4.752796], [4.366099, 2.520282, 7.154417], [5.824942, 5.038718, 7.144986], [1.46021, 2.523575, 7.126716], [2.910303, 5.035209, 7.126716], [5.825195, 3.355999, 9.49901], [4.371894, 0.838809, 9.49901], [2.906466, 3.363001, 9.502863], [1.449526, 0.843466, 9.500647], [1.45456, 4.201259, 11.868883], [-0.002864, 1.682003, 11.882967], [4.36336, 4.19913, 11.861948], [2.910804, 1.68323, 11.861948]]}}, {"cell": "close-packed stack, one Hf in layer 3 from a fault", "k_mesh": [15, 15, 5], "energy_eV": -190622.68436768252, "stress_GPa": [[-0.2424, 0.0146, 0.006], [0.0146, -0.2255, -0.0034], [0.006, -0.0034, -0.0007]], "total_site_moment_bohr_magnetons": 0.0, "start_made_by": "the ideal lattice", "start_angstrom": {"symbols": ["Ag", "Ag", "Ag", "Ag", "Ag", "Ag", "Ag", "Ag", "Hf", "Ag", "Ag", "Ag", "Ag", "Ag", "Ag", "Ag", "Ag", "Ag", "Ag", "Ag", "Ag", "Ag", "Ag", "Ag"], "cell": [[5.820903, 0.0, 0.0], [2.910452, 5.04105, 0.0], [-1.455226, 0.840175, 14.258242]], "positions": [[0.0, 0.0, 0.0], [1.455226, 2.520525, 0.0], [2.910452, 0.0, 0.0], [4.365677, 2.520525, 0.0], [1.455226, 0.840175, 2.376374], [2.910452, 3.3607, 2.376374], [4.365677, 0.840175, 2.376374], [5.820903, 3.3607, 2.376374], [2.910452, 1.68035, 4.752747], [4.365677, 4.200875, 4.752747], [5.820903, 1.68035, 4.752747], [7.276129, 4.200875, 4.752747], [4.365677, 2.520525, 7.129121], [5.820903, 5.04105, 7.129121], [1.455226, 2.520525, 7.129121], [2.910452, 5.04105, 7.129121], [5.820903, 3.3607, 9.505495], [4.365677, 0.840175, 9.505495], [2.910452, 3.3607, 9.505495], [1.455226, 0.840175, 9.505495], [1.455226, 4.200875, 11.881869], [0.0, 1.68035, 11.881869], [4.365677, 4.200875, 11.881869], [2.910452, 1.68035, 11.881869]]}, "relaxed_by_dft_angstrom": {"symbols": ["Ag", "Ag", "Ag", "Ag", "Ag", "Ag", "Ag", "Ag", "Hf", "Ag", "Ag", "Ag", "Ag", "Ag", "Ag", "Ag", "Ag", "Ag", "Ag", "Ag", "Ag", "Ag", "Ag", "Ag"], "cell": [[5.820903, 0.0, 0.0], [2.910452, 5.04105, 0.0], [-1.455226, 0.840175, 14.258242]], "positions": [[-0.00112, 0.000647, -0.026066], [1.451486, 2.522684, -0.011262], [2.906571, -0.001981, 0.004524], [4.365453, 2.524876, 0.004524], [1.447362, 0.842861, 2.364441], [2.904194, 3.366167, 2.364441], [4.360937, 0.842912, 2.360621], [5.820155, 3.361132, 2.384025], [2.910239, 1.680473, 4.7534], [4.365622, 4.200907, 4.754373], [5.820718, 1.680395, 4.75472], [7.275998, 4.201013, 4.75472], [4.373046, 2.517507, 7.144568], [5.827201, 5.036178, 7.144568], [1.460378, 2.517551, 7.148521], [2.911202, 5.040617, 7.125527], [5.820895, 3.360705, 9.527883], [4.369794, 0.837798, 9.517751], [2.915512, 3.363627, 9.499616], [1.455221, 0.834329, 9.499616], [1.459558, 4.195642, 11.874766], [0.006698, 1.679215, 11.874766], [4.361317, 4.203392, 11.882227], [2.904207, 1.683955, 11.880155]]}}], "run_times": ["r²SCAN equation of state in the DFT code (1 atoms): 14 s on 16 vCPUs (Intel Xeon).", "vibrations with the learned potential PET-OMat (108 atoms): 63 s on 16 vCPUs (Intel Xeon).", "search for sites, and vibrations, with the learned potential PET-OMat (108 atoms): 95 s on 16 vCPUs (AMD EPYC).", "r²SCAN relaxation, 4 runs (24 to 108 atoms): 33 to 137 s each on 16 vCPUs (AMD EPYC, Intel Xeon).", "r²SCAN relaxation, 4 runs (24 atoms): 87 to 424 s each on 60 vCPUs (AMD EPYC, Intel Xeon).", "search for states of lower symmetry with the learned potential PET-OMat (24 atoms): 15 s on 16 vCPUs (AMD EPYC)."]}